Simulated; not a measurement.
{"formula": "CePtCd", "space_group": "P-62m", "property": "a calculation that gave no result", "of": {"calculation": "magnetocrystalline anisotropy", "settings": {"functional": "r2SCAN", "self-consistent": false}}, "method": {"name": "magnetocrystalline anisotropy, for the crystal as relaxed in r²SCAN", "program": "dft"}, "notes": ["The remaining notes are on the crystal's structure and ground state.", "r²SCAN leaves the 4f electron of trivalent Ce at the Fermi level, which can make an insulator a metal. A partly filled 4f shell has several states in r²SCAN, and a calculation can end in one that is up to 0.1 eV per atom above the lowest.", "r²SCAN can give a metal moments that are too large, or that the real one lacks, and can choose the wrong order."], "caution": "The crystal's structure or ground state is in some doubt; see the notes after the results.", "structure": {"cell": {"a": 7.679, "c": 4.069}, "sites": [["Ce", "3f", 0.4088, 0, 0], ["Pt", "1a", 0, 0, 0], ["Pt", "2d", "1/3", "2/3", 0.5], ["Cd", "3g", 0.7518, 0, 0.5]], "relaxed_in": "r²SCAN", "starting_structure": "a calculated one from the Materials Project"}, "ground_state": {"method": "r²SCAN", "program": "dft", "energy_above_hull_meV_per_atom": 0, "magnetic_order": "ferromagnetic", "kind_of_order_is_decided_in_this_method": false}, "notes_on_the_results": {"notes": ["The anisotropy is not settled, since the spins' response to spin–orbit coupling could not be solved.", "The remaining notes are on the crystal's structure and ground state.", "The magnetic order is undecided, since the lowest states are too close to rank with confidence."]}, "run_times": {"this_calculation": ["r²SCAN single point with force-theorem magnetic anisotropy, stopped by an error (18 atoms, 120 k-points, spin-polarised): 48 min on 16 vCPUs (AMD EPYC)."]}}